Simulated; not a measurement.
{"formula": "K2TlI3", "space_group": "Immm", "property": "refractive index and optical absorption", "method": {"name": "r²SCAN with spin–orbit coupling, by independent particles, with the shift that would give HSE06's gap without the coupling, and without excitons, local fields or phonons", "program": "dft", "known_error": "In our tests it missed 15 measured gaps of compounds of Tl, Pb or Bi by 0.4 eV on average, mostly too low, and eight refractive indices were 4% too high."}, "notes": ["Each transition is smeared by 0.1 eV, which limits how well an onset is placed.", "In our tests on five halides of Tl or Pb, HSE06's gap with the coupling was 0.4 to 1.0 eV narrower than the measured one.", "The remaining notes are on the crystal's structure and ground state.", "Without spin–orbit coupling, the gap in r²SCAN+rVV10 of a halide of Tl or Pb is typically about 10% too narrow.", "With spin–orbit coupling a gap in r²SCAN+rVV10 is usually too narrow, so it needn't be nearer the real one than the gap without."], "structure": {"cell": {"a": 4.936, "b": 6.984, "c": 14.871}, "sites": [["K", "4i", 0, 0, 0.3341], ["Tl", "2a", 0, 0, 0], ["I", "2d", 0.5, 0, 0.5], ["I", "4j", 0.5, 0, 0.1674]], "relaxed_in": "r²SCAN+rVV10", "starting_structure": "a calculated one from the Alexandria database"}, "values": {"refractive_index_at_long_wavelengths": 1.96, "electronic_permittivity": 3.84, "refractive_index_at_589_nm": 2.06, "refractive_index_at_589_nm_by_polarisation": {"along a": 2.03, "along b": 2.11, "along c": 2.03}, "birefringence_at_long_wavelengths": 0.05, "birefringence_at_589_nm": 0.088, "abbe_number": 12, "onset_of_direct_absorption_at_1_per_μm_eV": 3.48, "onset_above_band_gap_eV": 0.01, "onset_of_direct_absorption_at_10_per_μm_eV": 3.54, "direct_absorption_at_589_nm_per_μm": 0, "efficiency_of_an_ideal_solar_cell_0.5_μm_thick_by_direct_absorption_percent": 1.3}, "ground_state": {"method": "r²SCAN+rVV10", "program": "dft", "energy_above_hull_meV_per_atom": 8, "magnetic_order": "none"}, "notes_on_the_results": {"notes": ["Every transition is moved up by 0.32 eV, which without the coupling would make the least direct gap 4.04 eV, as in HSE06. The coupling narrows r²SCAN's least direct gap by 0.55 eV, to 3.16 eV, which the shift makes 3.48 eV. It narrows r²SCAN's band gap by 0.54 eV, and the same change turns the 4.01 eV in HSE06 into 3.47 eV.", "All polarisations reach 1 per μm together, at 3.48 eV.", "Up to 10 eV, the mean ε₂, smoothed by 0.1 eV, has peaks of 2.5 at 3.7 eV, 4.2 at 4.6 eV and 4.2 at 7.4 eV.", "Without the coupling, by the same functional and shift, absorption would reach 1 per μm at 4.04 eV, which is 0.03 eV above its band gap of 4.01 eV; the spread between polarisations would be 0.43 eV; the index at 589 nm would be 2.01; the Abbe number would be 16.0; a film's efficiency would be 0.0%."]}, "run_times": {"this_property": ["r²SCAN single point, 2 runs (6 atoms): 7 s (48 k-points) and 9 s (144 k-points) on 4 vCPUs (Intel Xeon).", "r²SCAN single point with band energies, 2 runs (6 atoms, 48 k-points): 11 s (bands at 44 k-points) and 16 s (bands at 19 k-points) on 4 vCPUs (Intel Xeon).", "HSE06 single point with band energies (6 atoms, 32 k-points, bands at 3 k-points): 34 s on 16 vCPUs (Intel Xeon).", "r²SCAN+SOC single point with band energies (6 atoms, 48 k-points, with a search for the band edges over many further k-points): 12 min on 16 vCPUs (Intel Xeon).", "r²SCAN+SOC single point with independent-particle optics (6 atoms, 48 k-points, 3,072-point k-mesh for the optics, 168 bands): 3.2 min on 16 vCPUs (AMD EPYC).", "r²SCAN single point with independent-particle optics (6 atoms, 48 k-points, 3,072-point k-mesh for the optics, 84 bands): 40 s on 16 vCPUs (Intel Xeon).", "r²SCAN single point with independent-particle optics (6 atoms, 64 k-points, 32-point k-mesh for the optics, 84 bands, k·p interpolation between the k-points): 26 s on 4 vCPUs (AMD EPYC).", "Together these used 4.4 vCPU-hours."]}}